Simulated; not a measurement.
{"formula": "KV3O8", "space_group": "P2_1/m", "property": "Bader charges", "method": {"name": "r²SCAN, with Bader's analysis of the density", "program": "our DFT code", "known_error": "In our tests on over 100 crystals, our DFT code's and VASP's mean charges of an element differed by 0.01 e in the median, and by about 0.3 e at most, in perchlorates, where our DFT code's match a calculation with all the electrons."}, "notes": ["Sites are numbered by element in the order of the structure's list, and are given only where an element's atoms differ by 0.05 e or more.", "A Bader charge is not an oxidation state: in a salt it's usually smaller, and in an alloy it also counts how the atoms share the space.", "Our own script averages the atoms' charges, and gives any maximum of the density on a bond between two like atoms of a non-metal or metalloid to those atoms.", "The remaining notes are on the crystal's structure and ground state.", "In our tests on thirteen oxides of pentavalent V, the gap in r²SCAN was from 13% narrower than the measured one to 30% wider, and more often wider."], "values": {"mean_charges_e": {"K": 0.91, "V": 2.29, "O": -0.97}, "charges_of_unlike_sites_e": {"O1": -1.12, "O2": -0.79, "O3": -1.01, "O4": -1.11, "O5": -0.81}, "mean_basin_volumes_Å3": {"K": 20.9, "V": 6.7, "O": 14.8}}, "structure": {"cell": {"a": 5.001, "b": 8.396, "c": 7.702, "beta": 98.37}, "sites": [["K", "2e", 0.0387, 0.25, 0.4395], ["V", "2e", 0.0735, 0.25, 0.9268], ["V", "4f", 0.4463, 0.5543, 0.1879], ["O", "2e", 0.4068, 0.25, 0.739], ["O", "2e", 0.8901, 0.25, 0.0789], ["O", "4f", 0.1226, 0.6003, 0.2319], ["O", "4f", 0.3179, 0.0877, 0.9942], ["O", "4f", 0.4205, 0.5652, 0.6638]], "relaxed_in": "r²SCAN", "starting_structure": "a calculated one from the Materials Project"}, "ground_state": {"method": "r²SCAN", "program": "our DFT code", "energy_above_hull_meV_per_atom": 0, "magnetic_order": "none"}, "run_times": {"this_property": ["Our DFT code, r²SCAN single point with Bader charges (24 atoms, 144 k-points): 21 s on 16 vCPUs (AMD EPYC)."]}}